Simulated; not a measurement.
{"formula": "RhSbO4", "space_group": "Cmmm", "property": "Mössbauer parameters", "of": {"nucleus": "121Sb"}, "method": {"name": "r²SCAN", "program": "dft", "known_error": "In our tests its isomer shifts missed 16 measured ones by 0.5 mm/s on average, and its quadrupole couplings missed 83 measured ones of various elements, three of them Sb's, by 10% in the median."}, "notes": ["The parameters are for atoms at rest. Velocities are for the γ ray of 37.13 keV. The coupling is eQVzz, for the ground level's tabulated quadrupole moment Q of −543 mb (Stone, IAEA, INDC(NDS)-0833, 2021).", "The isomer shift is against InSb, from the density at the nucleus by a straight line that is fitted to the measured shifts of 16 sites. In our tests that line put InSb itself at +0.47 mm/s, and not at zero. How well it ranks similar crystals hasn't been tested.", "Spin–orbit coupling is left out, which can move the gradients at and beside Sb. In our tests it moved some heavy elements' by next to nothing, and Bi's in Bi₂Se₃ by over half.", "Where the asymmetry is near 1, the signs and Vzz's axis say little.", "The remaining notes are on the crystal's structure and ground state.", "The ground state's two gaps alone don't show whether spin–orbit coupling has inverted the bands."], "caution": "The crystal's structure or ground state is in some doubt; see the notes after the results.", "values": {"sites": {"Sb": {"isomer_shift_mm_per_s": 7.05, "quadrupole_coupling_mm_per_s": 4.92, "Vzz_1e21_V_per_m2": -11.2, "asymmetry": 0.89, "Vzz_axis": "along a (towards a neighbouring O)"}}}, "structure": {"cell": {"a": 6.432, "b": 6.557, "c": 3.167}, "sites": [["Rh", "2a", 0, 0, 0], ["Sb", "2c", 0.5, 0, 0.5], ["O", "4h", 0.1959, 0, 0.5], ["O", "4i", 0, 0.3088, 0]], "relaxed_in": "r²SCAN", "starting_structure": "a calculated one from the Alexandria database"}, "ground_state": {"method": "r²SCAN", "program": "dft", "energy_above_hull_meV_per_atom": 34, "magnetic_order": "none"}, "notes_on_the_results": {"notes": ["By Löwdin's projections, Sb's valence shell holds 1.03 s and 1.74 p electrons, of which the p orbital along the axis of Vzz holds 0.59 electrons, and the two across it 0.57 each on average. These counts move charge from anions to cations, so they compare only between sites with like neighbours, and to about 0.03 electron. In our tests an imbalance of under 0.2 electron followed the gradient poorly. In a few test crystals an s electron was worth about −19 mm/s of shift, and a p electron +1.", "The remaining notes are on the crystal's structure and ground state.", "The crystal lies 34 meV per atom above another structure of this formula, one from the Materials Project in space group I4_1md.", "The ground state's bands, in r²SCAN, touch or overlap only slightly, and that functional can close a real gap."]}, "run_times": {"this_property": ["r²SCAN single point with electric field gradients (6 atoms, 5,832 k-points): 17 s on 16 vCPUs (Intel Xeon).", "r²SCAN single point with electric field gradients (6 atoms, 2,744 k-points): 27 s on 4 vCPUs (Intel Xeon).", "r²SCAN single point (6 atoms, 1,296 k-points): 21 s on 4 vCPUs (Intel Xeon).", "Together these used 7.7 vCPU-minutes."]}}